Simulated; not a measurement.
{"formula": "MgBr2", "space_group": "P-3m1", "property": "surface energy and band edges", "of": {"face": "(0 1 -1 3)", "termination": "Br, with Mg at 0.68 Å beneath it as cut"}, "method": {"name": "r²SCAN+rVV10 on a slab, with HSE06 for the band edges that are marked so", "program": "dft", "known_error": "In our tests on ten faces, ionisation energies were on average 0.4 eV off in HSE06 and 0.8 in r²SCAN, and up to 1.1 and 1.7 too low (MgO), and seven faces' affinities 0.3 and 0.4 eV off on average, and up to 0.9 and 1.2; the surface energy is untested."}, "notes": ["Layers, chains or molecules can stay where the learned potential left them, with forces under the limit, so the outer atoms' moves are unsure.", "The cut breaks 4.4 Mg–Br (2.67 Å) bonds per nm², for the two new faces together.", "The slab is bare and stoichiometric. A learned potential (PET-OMat) chose its cut and starting positions, from which r²SCAN+rVV10 relaxed it, with its middle held. A reconstruction may have been missed.", "The remaining notes are on the crystal's structure and ground state.", "The gap of a halide in r²SCAN+rVV10 is typically 25 to 35% too narrow, by our tests."], "structure": {"cell": {"a": 3.828, "c": 6.262}, "sites": [["Mg", "1a", 0, 0, 0], ["Br", "2d", "1/3", "2/3", 0.2395]], "relaxed_in": "r²SCAN+rVV10", "starting_structure": "a calculated one from the Materials Project", "slab": {"atoms": 36, "thickness_A": 21.2, "surface_cell": {"a": 3.83, "b": 11.91, "gamma": 99.3}}}, "values": {"surface_energy_J_per_m2": 0.24, "ionisation_energy_eV": 7.3, "electron_affinity_eV": 2.18, "ionisation_energy_hse06_eV": 7.75, "electron_affinity_hse06_eV": 2.17, "gap_at_face_eV": 5.12, "tensile_surface_stress_averaged_over_directions_N_per_m": 0.2, "outer_atoms_move_out_from_slab_middle_A": {"Br": -0.05}}, "ground_state": {"method": "r²SCAN+rVV10", "program": "dft", "energy_above_hull_meV_per_atom": 0, "magnetic_order": "none"}, "run_times": {"this_property": ["The learned potential PET-OMat, first guess at the structure, which DFT may not use (3 atoms): 13 s on 4 vCPUs (AMD EPYC).", "The learned potential PET-OMat, screening and relaxations of candidate slabs, 3 runs (at most 128 atoms): from 20 s (1 face) to 67 s (12 faces) on 16 vCPUs, summing to 2.0 min.", "r²SCAN+rVV10 relaxation in a fixed cell, 2 runs (25 k-points, cell with vacuum, 2 steps): 6 s (6 atoms) and 8 s (9 atoms) on 4 vCPUs (AMD EPYC).", "r²SCAN+rVV10 relaxation in a fixed cell, 4 runs (cell with vacuum): from 7 s (21 atoms, 15 k-points, 2 steps) to 19 s (36 atoms, 10 k-points, 4 steps) on 16 vCPUs, summing to 48 s.", "r²SCAN+rVV10 single point, 9 runs: from 4 s (3 atoms, 144 k-points) to 25 s (27 atoms, 8 k-points, cell with vacuum) on 4 vCPUs (AMD EPYC), summing to 79 s.", "r²SCAN+rVV10 single point, 3 runs (cell with vacuum): from 9 s (27 atoms, 12 k-points) to 18 s (36 atoms, 12 k-points) on 16 vCPUs, summing to 37 s.", "r²SCAN+rVV10 single point with band energies, 3 runs: from 4 s (3 atoms, 75 k-points, bands at 1 k-point) to 10 s (9 atoms, 36 k-points, bands at 16 k-points, cell with vacuum) on 4 vCPUs (AMD EPYC), summing to 18 s.", "r²SCAN+rVV10 single point with band energies, 2 runs (cell with vacuum): 18 s (21 atoms, 24 k-points, bands at 26 k-points) and 39 s (36 atoms, 12 k-points, bands at 24 k-points) on 16 vCPUs (AMD EPYC).", "HSE06 single point (3 atoms, 75 k-points): 5 s on 16 vCPUs (AMD EPYC).", "HSE06 single point, 3 runs (cell with vacuum): from 5 s (6 atoms, 16 k-points) to 59 s (27 atoms, 8 k-points) on 16 vCPUs (AMD EPYC), summing to 78 s.", "Together these used 1.7 vCPU-hours.", "These runs were for 3 cuts of its faces together."]}}